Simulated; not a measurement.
{"formula": "LaMgCuGa2", "space_group": "I-4m2", "property": "relaxed structure and formation energy", "method": {"name": "r²SCAN", "program": "dft", "known_error": "On alloys and other crystals with few anions or none in our tests, it missed measured formation enthalpies by 0.05 eV per atom and volumes by 1.5% on average. Its competing phases and elements may have used any of our builds. Put on one zero, their energies agreed within 0.13 meV per atom in nine of ten, but about one magnetic run in fifty ended in another state."}, "notes": ["A learned potential took the relaxation's first steps, and DFT finished it. No distortion of lower symmetry was looked for, except any that an order of spins or orbitals brings, so the crystal may be unstable against one.", "The hull is built from a list of measured and predicted phases of these elements, in the same method. Most of those were relaxed by a learned potential and then loosely by DFT, which in a few left the potential's cell as it was.", "In our tests the cohesive energies of 22 transition metals missed by 0.4 eV per atom on average, and a compound carries its elements' errors in proportion.", "The states at the Fermi level are averaged over about 0.1 eV.", "The formation energy is relative to double hcp La, hcp Mg, fcc Cu and α-Ga.", "Our list of phases has no other structure of this formula, so none was compared."], "values": {"formation_energy_eV_per_atom": -0.459, "energy_above_hull_meV_per_atom": 78, "cohesive_energy_eV_per_atom": 3.5, "band_gap_eV": 0.0, "states_at_fermi_level_per_eV_per_atom": 0.42, "unenhanced_sommerfeld_coefficient_mJ_per_K2_per_mol_of_atoms": 0.98, "density_g_per_cm3": 5.95, "volume_Å3_per_atom": 20.44, "magnetic_order": "none", "dimensions_of_bonding": 3, "is_polar": false, "nearest_neighbours_Å": {"Ga–Ga": 2.49, "Cu–Ga": 2.62, "Mg–Ga": 2.62, "La–Ga": 3.3}, "neighbours": {"La": "8 Ga at 3.30 Å, 4 Mg at 3.49 Å and 4 Cu at 3.49 Å", "Mg": "4 Ga at 2.62 Å, 4 Cu at 3.06 Å and 4 La at 3.49 Å [distorted cuboctahedron]", "Cu": "4 Ga at 2.62 Å, 4 Mg at 3.06 Å and 4 La at 3.49 Å [distorted cuboctahedron]", "Ga": "1 Ga at 2.49 Å, 2 Mg at 2.62 Å, 2 Cu at 2.62 Å and 4 La at 3.30 Å"}, "lowest_mixture_of_other_formulas": [{"formula": "LaGa2", "space_group": "P6/mmm", "share_of_atoms": 0.45, "formation_energy_eV_per_atom": -0.819, "structure_is_from": "the Materials Project"}, {"formula": "MgCu2", "space_group": "Fd-3m", "share_of_atoms": 0.3, "formation_energy_eV_per_atom": -0.126, "structure_is_from": "the Materials Project"}, {"formula": "LaMg2Ga2", "space_group": "I4/mmm", "share_of_atoms": 0.25, "formation_energy_eV_per_atom": -0.523, "structure_is_from": "OQMD"}], "energy_above_that_mixture_meV_per_atom": 78}, "structure": {"cell": {"a": 4.321, "c": 10.948}, "sites": [["La", "2a", 0, 0, 0], ["Mg", "2c", 0, 0.5, 0.25], ["Cu", "2d", 0, 0.5, 0.75], ["Ga", "4e", 0, 0, 0.3861]], "relaxed_in": "r²SCAN", "before_relaxation": {"source": "a calculated one from the Open Quantum Materials Database", "space_group": "I-4m2", "cell": {"a": 4.332, "c": 10.946}, "sites": [["La", "2a", 0, 0, 0], ["Mg", "2c", 0, 0.5, 0.25], ["Cu", "2d", 0, 0.5, 0.75], ["Ga", "4e", 0, 0, 0.3859]]}}, "notes_on_the_results": {"notes": ["No lower state came from starting with parallel or opposed spins."]}, "run_times": {"relaxation_and_ground_state": ["The learned potential PET-MAD, first guess at the structure, which DFT may not use (5 atoms): 18 s on 4 vCPUs (AMD EPYC).", "r²SCAN single point, 10 runs: from 7 s (5 atoms, 392 k-points, light settings) to 29 s (10 atoms, 200 k-points, spin-polarised, light settings) on 4 vCPUs (AMD EPYC), summing to 2.2 min.", "r²SCAN single point (10 atoms, 256 k-points, spin-polarised, light settings): 23 s on 16 vCPUs (AMD EPYC).", "r²SCAN relaxation (5 atoms, 400 k-points, 5 steps): 14 s on 4 vCPUs (AMD EPYC).", "r²SCAN single point with band energies (5 atoms, 512 k-points, bands at 184 k-points): 17 s on 4 vCPUs (AMD EPYC).", "Together these used 18 vCPU-minutes."]}}